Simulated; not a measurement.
{"formula": "SrAlSi", "space_group": "P-6m2", "property": "relaxed structure and formation energy", "method": {"name": "r²SCAN", "program": "dft", "known_error": "On alloys and other crystals with few anions or none in our tests, it missed measured formation enthalpies by 0.05 eV per atom and volumes by 1.5% on average. Its competing phases and elements may have used any of our builds. Put on one zero, their energies agreed within 0.13 meV per atom in nine of ten, but about one magnetic run in fifty ended in another state."}, "notes": ["A learned potential took the relaxation's first steps, and DFT finished it. No distortion of lower symmetry was looked for, except any that an order of spins or orbitals brings, so the crystal may be unstable against one.", "The hull is built from a list of measured and predicted phases of these elements, in the same method. Most of those were relaxed by a learned potential and then loosely by DFT, which in a few left the potential's cell as it was.", "The states at the Fermi level are averaged over about 0.1 eV.", "A label such as Sr1 counts that element's sites, in the structure's order.", "A crystal with this formula and space group has been made, but this one began from another, predicted structure, and needn't have the same arrangement of atoms.", "The formation energy is relative to fcc Sr (ferromagnetic in r²SCAN, unlike the real metal; the moments lower that metal by about 8 meV per Sr atom), fcc Al and diamond Si."], "structure": {"cell": {"a": 4.253, "c": 23.871}, "sites": [["Sr", "1a", 0, 0, 0], ["Sr", "2g", 0, 0, 0.2001], ["Sr", "2g", 0, 0, 0.4002], ["Al", "1d", "1/3", "2/3", 0.5], ["Al", "2h", "1/3", "2/3", 0.3028], ["Al", "2i", "2/3", "1/3", 0.0973], ["Si", "1f", "2/3", "1/3", 0.5], ["Si", "2h", "1/3", "2/3", 0.1027], ["Si", "2i", "2/3", "1/3", 0.2975]], "relaxed_in": "r²SCAN", "before_relaxation": {"source": "a guess, made by putting other elements into another crystal's structure, and relaxing or resizing it with learned potentials", "space_group": "P-6m2", "cell": {"a": 4.246, "c": 23.728}, "sites": [["Sr", "1a", 0, 0, 0], ["Sr", "2g", 0, 0, 0.2004], ["Sr", "2g", 0, 0, 0.4003], ["Al", "1d", "1/3", "2/3", 0.5], ["Al", "2h", "1/3", "2/3", 0.3027], ["Al", "2i", "2/3", "1/3", 0.0976], ["Si", "1f", "2/3", "1/3", 0.5], ["Si", "2h", "1/3", "2/3", 0.1017], ["Si", "2i", "2/3", "1/3", 0.299]]}}, "values": {"formation_energy_eV_per_atom": -0.463, "energy_above_hull_meV_per_atom": 0, "cohesive_energy_eV_per_atom": 3.82, "band_gap_eV": 0.0, "states_at_fermi_level_per_eV_per_atom": 0.41, "unenhanced_sommerfeld_coefficient_mJ_per_K2_per_mol_of_atoms": 0.97, "density_g_per_cm3": 3.17, "volume_Å3_per_atom": 24.92, "magnetic_order": "none", "dimensions_of_bonding": 3, "is_polar": false, "nearest_neighbours_Å": {"Al–Si": 2.46, "Sr–Al": 3.38, "Sr–Si": 3.38}, "neighbours": {"Sr1 and Sr3": "6 Al at 3.38 to 3.42 Å and 6 Si at 3.42 to 3.47 Å", "Sr2": "6 Si at 3.38 Å and 6 Al at 3.47 Å", "Al1, Al2 and Al3": "3 Si at 2.46 Å and 6 Sr at 3.38 to 3.47 Å", "Si1, Si2 and Si3": "3 Al at 2.46 Å and 6 Sr at 3.38 to 3.47 Å"}, "lowest_mixture_of_other_formulas": [{"formula": "Sr3Al2Si2", "space_group": "Immm", "share_of_atoms": 0.583, "formation_energy_eV_per_atom": -0.483, "structure_is_from": "the Materials Project"}, {"formula": "SrAl2Si2", "space_group": "P-3m1", "share_of_atoms": 0.417, "formation_energy_eV_per_atom": -0.357, "structure_is_from": "the Materials Project"}], "energy_above_that_mixture_meV_per_atom": -33}, "measured": ["Measured on SrAlSi (phase not stated): Sommerfeld coefficient 1.8 mJ/(K²·mol of atoms).", "Measured on SrAlSi (phase not stated): band gap 0 eV (a metal, no gap)."], "notes_on_the_results": {"notes": ["Another structure of this formula, one built by analogy with a form of CaAlSi, in space group P6_3/mmc, is level with the crystal, and has nearly the same volume.", "The relaxed crystal is itself among the listed phases.", "No lower state came from starting with parallel or opposed spins."]}, "run_times": {"relaxation_and_ground_state": ["The learned potential PET-MAD, first guess at the structure, which DFT may not use (15 atoms): 13 s on 4 vCPUs (AMD EPYC).", "r²SCAN single point, 7 runs (15 atoms): from 21 s (128 k-points, light settings) to 50 s (128 k-points, spin-polarised, light settings) on 4 vCPUs (Intel Xeon), summing to 4.8 min.", "r²SCAN single point, 5 runs: from 10 s (15 atoms, 432 k-points) to 47 s (30 atoms, 64 k-points, spin-polarised, light settings) on 16 vCPUs, summing to 1.9 min.", "r²SCAN relaxation (15 atoms, 162 k-points, 5 steps): 17 s on 16 vCPUs (Intel Xeon).", "r²SCAN single point with band energies (15 atoms, 162 k-points, bands at 78 k-points): 27 s on 16 vCPUs (AMD EPYC).", "Together these used 62 vCPU-minutes."]}}